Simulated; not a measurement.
{"formula": "Co3O4", "space_group": "Fd-3m", "property": "the elastic constants, and the bulk, shear and Young's moduli, in a hybrid", "method": {"name": "small strains in a hybrid, starting from the crystal as relaxed in r²SCANh", "program": "dft", "run_in": "r²SCANh", "as_run": ["The DFT code strained the relaxed crystal in r²SCANh. Its stresses aren't corrected for its coarse k-mesh, since we make no such correction for a magnetic insulator."], "in_general": "The crystal is strained slightly along each independent direction, in the hybrid that relaxed it and its own magnetic order. Each cell's atoms are relaxed on a coarse k-mesh, and r²SCAN's change of stress on a fine one corrects for that, except in a magnetic or correlated insulator, or where a strain nearly closes r²SCAN's gap. The moduli are Hill's means at 0 K. The DFT code relaxes the crystal and each strained cell's atoms, and gives the stresses. Our own scripts combine them and fit the constants."}, "notes": ["The DFT code strained the relaxed crystal in r²SCANh. Its stresses aren't corrected for its coarse k-mesh, since we make no such correction for a magnetic insulator."], "structure": {"origin_choice": 2, "cell": {"a": 8.04}, "sites": [["Co", "8a", 0.125, 0.125, 0.125], ["Co", "16d", 0.5, 0.5, 0.5], ["O", "32e", 0.2638, 0.2638, 0.2638]], "relaxed_in": "r²SCANh", "starting_structure": "a measured one from the Crystallography Open Database"}, "values": {"bulk_modulus_in_GPa": 231, "shear_modulus_in_GPa": 93, "Young's_modulus_in_GPa": 246}, "notes_on_the_results": {"notes": ["Elastic constants in GPa (atoms relaxed under strains of about 1%, averaged over magnetic domains): C₁₁ = 318, C₁₂ = 188, C₄₄ = 118.", "A polycrystal, by Hill's mean: bulk modulus 231 GPa, shear modulus 93.2 GPa, Young's modulus 246 GPa, Poisson's ratio 0.32."]}, "run_times": {"this_calculation": ["r²SCANh relaxation in a fixed cell for the elastic constants, 5 runs (28 atoms, 25 k-points, spin-polarised): from 6.7 min (2 steps) to 21 min (5 steps) on 16 vCPUs, summing to 77 min."]}}